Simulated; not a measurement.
{"formula": "CeYTe6", "space_group": "Amm2", "property": "band gap", "method": {"name": "HSE06, without phonons or spin–orbit coupling", "program": "dft", "known_error": "In our tests HSE06 left no gap in two magnets that are measured to have one of about 1 eV or more."}, "notes": ["The calculation keeps the crystal's symmetry, so it could miss a gap that needs orbitals or charges to order, or atoms to pair.", "The remaining notes are on the crystal's structure and ground state.", "r²SCAN leaves the 4f electron of trivalent Ce at the Fermi level, which can make an insulator a metal. A partly filled 4f shell has several states in r²SCAN, and a calculation can end in one that is up to 0.1 eV per atom above the lowest.", "r²SCAN+rVV10 can give a metal moments that are too large, or that the real one lacks, and can choose the wrong order."], "caution": "Some of these results are doubtful; see the notes after them.", "structure": {"cell": {"a": 4.378, "b": 4.336, "c": 25.846}, "sites": [["Ce", "2a", 0, 0, 0], ["Y", "2b", 0.5, 0, 0.3385], ["Te", "2a", 0, 0, 0.2422], ["Te", "2a", 0, 0, 0.5981], ["Te", "2a", 0, 0, 0.8735], ["Te", "2b", 0.5, 0, 0.0981], ["Te", "2b", 0.5, 0, 0.4632], ["Te", "2b", 0.5, 0, 0.7426]], "relaxed_in": "r²SCAN+rVV10", "starting_structure": "a calculated one from the Alexandria database"}, "values": {"band_gap_eV": 0.0}, "ground_state": {"method": "r²SCAN+rVV10", "program": "dft", "energy_above_hull_meV_per_atom": 4, "band_gap_eV": 0.0, "band_gap_with_spin_orbit_eV": 0.0, "magnetic_order": "ferromagnetic", "kind_of_order_is_decided_in_this_method": false}, "notes_on_the_results": {"notes": ["Neither spin has a gap at the Fermi level in HSE06.", "HSE06's state is the lower of two that were found with the d or f orbitals filled differently, by 2 meV per atom.", "The remaining notes are on the crystal's structure and ground state.", "The magnetic order is undecided, since the lowest states are too close to rank with confidence."]}, "run_times": {"this_property": ["HSE06 single point with band energies, 2 runs (8 atoms, 72 k-points, bands at 6 k-points, spin-polarised): 6.6 to 12 min each on 16 vCPUs.", "PBEsol+U single point, 2 runs (8 atoms, 20 k-points, spin-polarised): 9 to 10 s each on 4 vCPUs (AMD EPYC).", "PBEsol+U search for the lowest filling of the orbitals (8 atoms, 20 k-points, spin-polarised, light settings): 30 s on 4 vCPUs (AMD EPYC).", "Together these used 5.1 vCPU-hours."]}}